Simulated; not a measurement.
{"formula": "MnCo2AlC", "space_group": "P4/mmm", "property": "altermagnetism and spin splitting", "method": {"name": "r²SCAN", "program": "dft", "known_error": "Its classing of a given order agreed with a second analysis for all 137 antiferromagnets in our tests, so it is as sure as the calculated order and structure."}, "notes": ["The remaining notes are on the crystal's structure and ground state.", "r²SCAN puts the magnetic metals Cr, Fe and Co too low in energy beside many of their compounds, so one that has been made can seem unstable, most of all where that element is among its competing phases.", "r²SCAN can give a metal moments that are too large, or that the real one lacks, and can choose the wrong order."], "caution": "The crystal's structure or ground state is in some doubt; see the notes after the results.", "values": {"is_altermagnet": false, "largest_spin_moment_within_a_sphere_μB": 2.24}, "structure": {"cell": {"a": 3.756, "c": 3.768}, "sites": [["Mn", "1a", 0, 0, 0], ["Co", "2e", 0, 0.5, 0.5], ["Al", "1c", 0.5, 0.5, 0], ["C", "1b", 0, 0, 0.5]], "relaxed_in": "r²SCAN", "starting_structure": "a calculated one from the Alexandria database"}, "ground_state": {"method": "r²SCAN", "program": "dft", "energy_above_hull_meV_per_atom": 186, "magnetic_order": "antiferromagnetic", "kind_of_order_is_decided_in_this_method": false}, "notes_on_the_results": {"notes": ["In the calculated order, spins are opposed in half of the Co–Co pairs at 2.66 Å and in half of the Co–Mn pairs at 2.66 Å. The real crystal's pattern can be another.", "It isn't an altermagnet, since a translation takes one spin's atoms to the other's, which makes the two spins' bands the same at every k-point. None of the orders that were searched is one.", "The remaining notes are on the crystal's structure and ground state.", "The magnetic order is undecided, since the lowest states are too close to rank with confidence.", "In its magnetic order, a distortion strains the crystal by up to 1.0% and shifts atoms by up to 0.03 Å, which is averaged out in the structure that is given."]}}